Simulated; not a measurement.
{"formula": "Li6ZnO4", "space_group": "P4_2/nmc", "property": "band gap", "method": {"name": "HSE06, without phonons or spin–orbit coupling, but for the values that name the coupling", "program": "dft"}, "values": {"band_gap_eV": 5.5, "gap_type": "direct", "valence_top_at": "Γ", "conduction_bottom_at": "Γ", "least_direct_gap_eV": 5.5, "band_gap_with_spin_orbit_eV": 5.5}, "structure": {"origin_choice": 2, "cell": {"a": 6.486, "c": 4.621}, "sites": [["Li", "4d", 0.25, 0.25, 0.2063], ["Li", "8f", 0.532, 0.468, 0.25], ["Zn", "2a", 0.75, 0.25, 0.75], ["O", "8g", 0.25, 0.0134, 0.4669]], "relaxed_in": "r²SCAN", "starting_structure": "a calculated one from the Materials Project"}, "ground_state": {"method": "r²SCAN", "program": "dft", "energy_above_hull_meV_per_atom": 0, "band_gap_eV": 4.34, "magnetic_order": "none"}, "notes_on_the_results": {"notes": ["Spin–orbit coupling doesn't change the gap in r²SCAN on this structure, and so is taken not to change HSE06's."], "on_the_method": {"known_error": "In our tests on crystals other than halides to which it gave 4 to 6 eV, HSE06 missed 14 measured band gaps by 0.4 eV on average, nearly always too narrow, and 28 edges of absorption by as much, either way."}}, "run_times": {"this_property": ["HSE06 single point with band energies (22 atoms, 36 k-points, bands at 3 k-points): 15 s on 16 vCPUs (AMD EPYC).", "r²SCAN+SOC single point with band energies (22 atoms, 48 k-points, with a search for the band edges over many further k-points): 8 s on 16 vCPUs (AMD EPYC).", "Together these used 6.1 vCPU-minutes.", "Of these, the runs added for a study of the band edges with spin–orbit coupling (methods run: r²SCAN+SOC) used 2.1 vCPU-minutes.", "A calculation may also rest on runs that weren't added for it."]}}